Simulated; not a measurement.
{"series": "Defects on Sn's site in SnO2, at a charge of +2, as scatterers of heat", "what_changes": "the guest", "about": "These values are gathered from the members' own records, and the series may have further members that aren't given here. A pair of members is compared in the methods that have both. The methods disagree on it if two put it in opposite orders, each by more than any stated margin, and it's otherwise too close to tell if one is within that margin. Signs are counted likewise. A percentage is null where the mean size is within the margin. Agreement between methods doesn't show that they're right.", "quantities": [{"quantity": "the thermal resistivity that 1e20 defects per cm³ add at 300 K, in m K/kW", "methods_and_checks": ["Each value is from VASP's force constants in that method, our T-matrix for one defect, and phono3py's Boltzmann equation, with our own sum over the three lowest branches. HSE06 and PBEsol take part of their force constants from r²SCAN, so the three aren't independent. Scattering by free carriers is left out, and for dopants that give them the measured added resistivity is typically four times r²SCAN's. For other impurities r²SCAN's is typically off by a factor of 1.6, either way. Both missed our pass mark of 1.5. Defects nearly always lower the conductivity, so the tally of signs says little here."], "members": [{"member": "Mo", "r²SCAN": 8.01, "HSE06": 9.39, "PBEsol": 10.2}, {"member": "W", "r²SCAN": 9.28, "HSE06": 9.43, "PBEsol": 10.7}], "agreement": {"all methods": {"on_each_member's_sign": {"agree": 2, "disagree": 0}, "on_each_pair's_order": {"agree": 1, "disagree": 0}}, "HSE06 against r²SCAN": {"on_each_member's_sign": {"agree": 2, "disagree": 0}, "on_each_pair's_order": {"agree": 1, "disagree": 0}, "mean_difference": 0.765, "mean_absolute_difference_as_percent_of_the_mean_size": 8.8, "mean_absolute_difference_in_changes_between_members_as_percent_of_their_mean_size": 96.9}, "PBEsol against r²SCAN": {"on_each_member's_sign": {"agree": 2, "disagree": 0}, "on_each_pair's_order": {"agree": 1, "disagree": 0}, "mean_difference": 1.8, "mean_absolute_difference_as_percent_of_the_mean_size": 20.9, "mean_absolute_difference_in_changes_between_members_as_percent_of_their_mean_size": 60.6}}}, {"quantity": "the fall in the conductivity, as a mean over directions, at 300 K with 1e20 defects per cm³, in per cent", "methods_and_checks": ["Each value is from VASP's force constants in that method, our T-matrix for one defect, and phono3py's Boltzmann equation, with our own sum over the three lowest branches. HSE06 and PBEsol take part of their force constants from r²SCAN, so the three aren't independent. Scattering by free carriers is left out, and for dopants that give them the measured added resistivity is typically four times r²SCAN's. For other impurities r²SCAN's is typically off by a factor of 1.6, either way. Both missed our pass mark of 1.5. Defects nearly always lower the conductivity, so the tally of signs says little here."], "members": [{"member": "Mo", "r²SCAN": 27.5, "HSE06": 31.0, "PBEsol": 28.2}, {"member": "W", "r²SCAN": 30.6, "HSE06": 31.1, "PBEsol": 29.3}], "agreement": {"margin": 1.0, "all methods": {"on_each_member's_sign": {"agree": 2, "disagree": 0}, "on_each_pair's_order": {"agree": 0, "disagree": 0, "too_close_to_tell": 1}}, "HSE06 against r²SCAN": {"on_each_member's_sign": {"agree": 2, "disagree": 0}, "on_each_pair's_order": {"agree": 0, "disagree": 0, "too_close_to_tell": 1}, "mean_difference": 2.0, "mean_absolute_difference_as_percent_of_the_mean_size": 6.9, "mean_absolute_difference_in_changes_between_members_as_percent_of_their_mean_size": 96.8}, "PBEsol against r²SCAN": {"on_each_member's_sign": {"agree": 2, "disagree": 0}, "on_each_pair's_order": {"agree": 1, "disagree": 0}, "mean_difference": -0.3, "mean_absolute_difference_as_percent_of_the_mean_size": 3.4, "mean_absolute_difference_in_changes_between_members_as_percent_of_their_mean_size": 64.5}}}, {"quantity": "the guest's mean stiffness against being moved alone, as a change in per cent from that of the atom that it replaces", "methods_and_checks": ["Each value is from VASP's force constants in that method, our T-matrix for one defect, and phono3py's Boltzmann equation, with our own sum over the three lowest branches. HSE06 and PBEsol take part of their force constants from r²SCAN, so the three aren't independent. Scattering by free carriers is left out, and for dopants that give them the measured added resistivity is typically four times r²SCAN's. For other impurities r²SCAN's is typically off by a factor of 1.6, either way. Both missed our pass mark of 1.5."], "members": [{"member": "Mo", "r²SCAN": 14.0, "HSE06": 13.0, "PBEsol": 18.0}, {"member": "W", "r²SCAN": 29.0, "HSE06": 34.0, "PBEsol": 40.0}], "agreement": {"margin": 2.0, "all methods": {"on_each_member's_sign": {"agree": 2, "disagree": 0}, "on_each_pair's_order": {"agree": 1, "disagree": 0}}, "HSE06 against r²SCAN": {"on_each_member's_sign": {"agree": 2, "disagree": 0}, "on_each_pair's_order": {"agree": 1, "disagree": 0}, "mean_difference": 2.0, "mean_absolute_difference_as_percent_of_the_mean_size": 14.0, "mean_absolute_difference_in_changes_between_members_as_percent_of_their_mean_size": 40.0}, "PBEsol against r²SCAN": {"on_each_member's_sign": {"agree": 2, "disagree": 0}, "on_each_pair's_order": {"agree": 1, "disagree": 0}, "mean_difference": 7.5, "mean_absolute_difference_as_percent_of_the_mean_size": 34.9, "mean_absolute_difference_in_changes_between_members_as_percent_of_their_mean_size": 46.7}}}]}